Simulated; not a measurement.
{"formula": "La2YAg2", "space_group": "P4/mbm", "property": "plasma frequency and Fermi velocity", "method": {"name": "r²SCAN", "program": "The DFT code and BoltzTraP2 26.3.1", "known_error": "In our tests on 28 metals, its plasma frequencies missed the measured ones by 13% in the median and were mostly too high, most of all in the magnets Fe and FeSn, at 1.7 and 2.6 times the measured."}, "notes": ["BoltzTraP2 interpolated the bands from 195 irreducible k-points. The sums over the Fermi surface are at 300 K, without spin–orbit coupling. The plasma frequency is Drude's, unscreened. All electrons are taken to have one mean free path λ, which isn't calculated. Correlations that make electrons heavier are left out."], "structure": {"cell": {"a": 8.566, "c": 3.979}, "sites": [["La", "4g", 0.1722, 0.6722, 0], ["Y", "2b", 0, 0, 0.5], ["Ag", "4h", 0.3761, 0.8761, 0.5]], "relaxed_in": "r²SCAN", "starting_structure": "a calculated one from the Alexandria database"}, "values": {"plasma_frequency_eV": 2.47, "rms_fermi_velocity_1e5_m_per_s": 2.41, "resistivity_times_mean_free_path_1e-16_ohm_m2": 21.1, "lowest_plasma_frequency_eV": 2.45, "highest_plasma_frequency_eV": 2.52, "resistivity_times_mean_free_path_along_best_axis_1e-16_ohm_m2": 19.4, "resistivity_times_mean_free_path_along_worst_axis_1e-16_ohm_m2": 22.0}, "ground_state": {"method": "r²SCAN", "program": "dft", "energy_above_hull_meV_per_atom": 42, "magnetic_order": "none"}, "notes_on_the_results": {"notes": ["The plasma frequency is 2.45 eV in the ab plane and 2.52 along c, with a root mean square of 2.47. On their own k-mesh, these sums have 1.18 states per eV and atom at the Fermi level.", "The resistivity times λ is 22.0 × 10⁻¹⁶ Ω m² in the ab plane and 19.4 along c, with a harmonic mean of 21.1."]}, "run_times": {"this_property": ["r²SCAN single point with band energies (10 atoms, 160 k-points, bands at 40 k-points): 20 s on 4 vCPUs (AMD EPYC).", "r²SCAN single point with band energies, 4 runs (10 atoms, 160 k-points): from 16 s to 23 s (both of those: bands at 320 k-points) on 16 vCPUs (AMD EPYC), summing to 76 s.", "BoltzTraP2, band interpolation and Boltzmann transport, 3 runs (10 atoms, 12 bands): from 4 s (40 irreducible k-points) to 4 s (195 irreducible k-points) on 4 vCPUs (AMD EPYC), summing to 12 s.", "Together these used 22 vCPU-minutes."]}}